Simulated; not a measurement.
{"formula": "La2Co15Cu2", "space_group": "R-3m", "property": "orbital make-up of the electronic states", "method": {"name": "r²SCAN, with Löwdin's projections of the states", "program": "our DFT code", "known_error": "In our tests on 61 crystals, our DFT code and VASP agreed within 0.05 eV on a centre and 1 point on a share nine times in ten, but another choice of orbitals often changes a share by 10 to 60% of itself, and typically moves a centre by 0.1 eV, or by 0.3 for an early metal's d and 0.7 for a metal's p."}, "notes": ["Our DFT code projects the states on free atoms' orbitals, made orthogonal by Löwdin's method, and our own script averages over energy, so counts and shares are approximate.", "A shell's centre is the mean energy of the middle 80% of its filled states, over all its element's atoms, and its marks are the means around their 10% and 90% points. Its count includes its share of the bonds, so a formally empty shell has one too.", "Energies are from the Fermi level, and states are counted down to −12 eV, or −17 for La 5d. A shell may have gaps between its marks, so its centre is a mean and needn't be a level. Weight in a distant band can pull a mark far out, and the centre too.", "Densities of states are of both spins, and are converged to about 5%, except beside narrow peaks and in dips. Those at the Fermi level are averaged over about 0.1 eV, so beside a steep edge they take in its tail.", "The rest of the states lies in shells that aren't named, such as most elements' outer s, or in no orbital, as between the atoms. Most metals' empty p shells aren't projected on, so their neighbours' counts and shares take in part of that weight.", "The d shell of La is wide enough to take in part of the neighbours' states, so its weight in the filled states and at the Fermi level can be too high.", "The f shell of La is empty in the free atom, so its count is mixed in from other states, and its weight in the filled states and at the Fermi level depends much on the projection.", "The remaining notes are on the crystal's structure and ground state.", "r²SCAN puts the magnetic metals Cr, Fe and Co too low in energy beside many of their compounds, so one that has been made can seem unstable, most of all where that element is among its competing phases.", "r²SCAN can give a metal moments that are too large, or that the real one lacks, and can choose the wrong order."], "structure": {"cell": {"a": 8.495, "c": 12.212}, "sites": [["La", "6c", 0, 0, 0.3375], ["Co", "9d", 0.5, 0, 0.5], ["Co", "18f", 0.2792, 0, 0], ["Co", "18h", 0.1662, 0.8338, 0.1726], ["Cu", "6c", 0, 0, 0.0974]], "relaxed_in": "r²SCAN", "starting_structure": "a calculated one from the Alexandria database"}, "values": {"filled_shells": {"La 5d": {"electrons_per_atom": 2.6, "centre_eV": -2.82, "lower_mark_eV": -5.4, "upper_mark_eV": -0.7}, "La 4f": {"electrons_per_atom": 0.2, "centre_eV": -1.94, "lower_mark_eV": -4.2, "upper_mark_eV": -0.4}, "Co 3d": {"electrons_per_atom": 7.7, "centre_eV": -2.78, "lower_mark_eV": -4.7, "upper_mark_eV": -1.0}, "Cu 3d": {"electrons_per_atom": 9.7, "centre_eV": -3.33, "lower_mark_eV": -4.7, "upper_mark_eV": -1.9}}, "states_at_the_fermi_level_per_eV_per_atom": 0.73, "mean_states_per_eV_per_atom_in_ranges_from_the_fermi_level": {"−1.5 to 0 eV": 0.89, "−0.3 to 0 eV": 0.63, "0 to 0.3 eV": 0.85, "0 to 1.5 eV": 1.08}, "shares_at_the_fermi_level_percent": {"Co 3d": 76, "La 5d": 6, "La 4f": 1, "Cu 3d": 1, "the rest": 15}, "states_at_the_fermi_level_per_eV_per_atom_of_its_element": {"La 5d": 0.44, "La 4f": 0.081, "Co 3d": 0.71, "Cu 3d": 0.077}}, "ground_state": {"method": "r²SCAN", "program": "our DFT code", "energy_above_hull_meV_per_atom": 55, "magnetic_order": "ferromagnetic"}, "notes_on_the_results": {"notes": ["Within 1.5 eV of the Fermi level the density of states, per eV and atom and averaged over about 0.1 eV, is highest (1.68) at the lower end of that range. Within 1.5 eV of the Fermi level it is lowest (0.57) at −0.20 eV."]}, "run_times": {"this_property": ["Our DFT code, r²SCAN single point with density of states (19 atoms, 6×6×6 k-mesh, 11×11×11 k-mesh for the density of states, spin-polarised): 3.2 min on 16 vCPUs (Intel Xeon)."]}}